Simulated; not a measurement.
{"formula": "In4AsP3", "space_group": "P-43m", "property": "self-trapping of a carrier as a small polaron", "of": {"carrier": "hole"}, "method": {"name": "r²SCAN+rVV10 supercell at one k-point, searched from several distortions in PBEsol, with the carrier's self-interaction avoided by taking its energy from an orbital of the distorted, neutral cell and its forces from a run with a twentieth of it", "program": "VASP 6.6.1, with our DFT code for the permittivities", "known_error": "In 34 cases in oxides and halides, of which only three were free holes, it agreed with measurement on whether a carrier traps itself."}, "notes": ["A starting distortion around a single atom was calculated for In, P and As."], "caution": "The crystal's structure or ground state is in some doubt; see the notes after the results.", "values": {"trapping_energy_eV": 0.0}, "structure": {"cell": {"a": 5.934}, "sites": [["In", "4e", 0.2539, 0.2539, 0.2539], ["As", "1a", 0, 0, 0], ["P", "3c", 0, 0.5, 0.5]], "relaxed_in": "r²SCAN+rVV10", "starting_structure": "an ordered model of a disordered alloy, made by putting other elements into a structure from the Materials Project or the Crystallography Open Database and relaxing it with the learned potential PET-OMat"}, "ground_state": {"method": "r²SCAN+rVV10", "program": "our DFT code", "energy_above_hull_meV_per_atom": 4, "magnetic_order": "none"}, "notes_on_the_results": {"notes": ["The supercell has 48 atoms, and its images lie 10.3 Å apart. In that cell, at one mean-value k-point, away from Γ, VASP relaxed three starting distortions with PBEsol, in which none bound the hole, and then the likeliest of them with r²SCAN+rVV10. In r²SCAN+rVV10, at that k-point, the undistorted cell's highest filled orbital is 45% on P, 32% on In and 23% on As, counting only what lies within spheres about the atoms.", "No self-trapped hole was found. From the likeliest starting structure it spread too far to count as localised in both functionals, even when the forces that it exerts on the atoms were artificially increased. So the trapping energy is given as 0. A large polaron, wider than the cell, isn't ruled out.", "The remaining notes are on the crystal's structure and ground state.", "At its size, the gap in r²SCAN+rVV10 is typically 20 to 40% too narrow, by our tests, and can be under half the real one."]}, "run_times": {"this_property": ["Our DFT code, r²SCAN single point, 2 runs (8 atoms): 5 s (54 k-points) and 9 s (256 k-points) on 4 vCPUs (AMD EPYC).", "Our DFT code, r²SCAN single point with band energies, 2 runs (8 atoms, 108 k-points): 7 s (bands at 3 k-points) and 14 s (bands at 51 k-points) on 4 vCPUs (AMD EPYC).", "Our DFT code, r²SCAN DFPT Γ-point phonons, permittivity and Born charges with their ground state (8 atoms, 108 k-points, 108-point k-mesh for the density and further k-points of its own for the field's response): 34 s on 16 vCPUs (AMD EPYC)."]}}